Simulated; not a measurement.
{"formula": "Pt3Ge2", "space_group": "Cmcm", "property": "surface energy and work function", "of": {"face": "(0 1 0)", "terminations": ["Pt, with 2 Ge at 0.42 Å beneath it as cut", "2 Pt, with Ge at 1.02 Å beneath it as cut"]}, "method": {"name": "r²SCAN on a slab", "program": "dft", "known_error": "In our r²SCAN tests, work functions were 0.2 eV too low on average and up to 0.7 (37 faces of 16 crystals), and five elements' mean surface energies within 21% of measurement; compounds' are untested."}, "notes": ["The surface stress is rough: in our test on one face of a metal, it went from 0.8 to 1.9 N/m with the mesh and the thickness.", "The cut breaks 18.9 Pt–Ge (2.55 to 2.66 Å) and 15.1 Pt–Pt (2.79 to 2.80 Å) bonds per nm², for the two new faces together.", "The slab's two sides differ, so its energy and stress are their means, and any pair of numbers is in the order of the terminations.", "The slab is bare and stoichiometric. A learned potential (PET-OMat) chose its cut and starting positions, from which r²SCAN relaxed it, with its middle held. A reconstruction may have been missed, and no other thickness was tried.", "The values leave out spin–orbit coupling.", "The remaining notes are on the crystal's structure and ground state.", "A measured crystal that otherwise matches it is reported with a distortion to a lower symmetry, which the calculated one lacks."], "values": {"mean_surface_energy_J_per_m2": 1.33, "work_function_eV": [4.99, 4.95], "mean_tensile_surface_stress_averaged_over_directions_N_per_m": 1.6, "outer_atoms_move_out_from_slab_middle_A": [{"Pt": -0.13}, {"Pt": -0.23}]}, "structure": {"cell": {"a": 3.478, "b": 12.238, "c": 7.605}, "sites": [["Pt", "4c", 0, 0.4653, 0.25], ["Pt", "8f", 0, 0.34, 0.5585], ["Ge", "4a", 0, 0, 0], ["Ge", "4c", 0, 0.2567, 0.25]], "relaxed_in": "r²SCAN", "starting_structure": "a calculated one from the Materials Project", "slab": {"atoms": 60, "thickness_A": 18.4, "surface_cell": {"a": 6.96, "b": 7.6, "gamma": 90.0}}}, "ground_state": {"method": "r²SCAN", "program": "dft", "energy_above_hull_meV_per_atom": 10, "magnetic_order": "none"}, "notes_on_the_results": {"notes": ["Relaxing doubles the face's cell."]}, "run_times": {"this_property": ["The learned potential PET-OMat, first guess at the structure, which DFT may not use (10 atoms): 9 s on 4 vCPUs (AMD EPYC).", "The learned potential PET-OMat, screening and relaxations of candidate slabs, 4 runs (at most 112 atoms): from 39 s (1 face) to 12 min (13 faces) on 16 vCPUs, summing to 15 min.", "r²SCAN relaxation in a fixed cell, 3 runs (cell with vacuum): from 5.2 min (40 atoms, 25 k-points, 6 steps) to 24 min (60 atoms, 30 k-points, 5 steps) on 16 vCPUs (AMD EPYC), summing to 35 min.", "r²SCAN single point, 6 runs: from 40 s (10 atoms, 1,400 k-points) to 12 min (60 atoms, 64 k-points, cell with vacuum) on 16 vCPUs (AMD EPYC), summing to 21 min.", "Together these used 19 vCPU-hours.", "These runs were for 3 cuts of its faces together."]}}